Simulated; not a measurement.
{"what": "The least recoil energy that knocks OH off a surface, as in sputtering and in the ion step of plasma atomic layer etching", "surface": "amorphous SiO₂ with 2.1 OSiMe₃ and 2.1 OH per nm²", "kick": "It's given to the group OH, led by its O, along the outward normal. All its atoms get the same velocity, whereas a real collision usually hits one. Of a recoil of the O alone, only 94% would be the motion of the group as a whole, so its threshold could be quite different.", "series": "Other records change the material, its ending, the modifier, its coverage, the kicked atoms or the angle.", "method": "Born–Oppenheimer molecular dynamics in plane-wave PAW DFT, with r²SCAN in VASP, a cutoff of 400 eV and no dipole correction. It has Γ alone, Gaussian smearing of 0.08 eV, whose free energy it follows, and the PAW files C, H, O and Si.", "search": "The kicked atoms are given one common velocity, and the rest start still, at 0 K. Velocity Verlet moves them on VASP's forces, with no thermostat and a time step that keeps each move under about 0.1 Å. As bonds stretch, the electrons are solved again from spin-polarised starts, and a lower state is taken. A trial near the threshold then goes back to about where that state became the lower. The energy that it still gains is added to the outward motion of the kicked atoms and their ligands. A trial ends once the leading atom has turned back, or has come clear, with whatever it carries, by 2.5 Å more than the covalent radii's sum and at least 4 Å, or by 0.8 Å less once it's over the whole slab and pulled by under 0.2 eV/Å. One that does neither in 1.6 ps or 700 steps, or that nears the slab's next image, counts as not leaving. One that is clear counts as leaving if it has energy to spare. That is its kinetic energy along the normal, less the binding that remains and the numerical drift of the total energy, of which a hot molecule, or one with atoms that weren't kicked, is charged only its rise's share. The binding comes from the slab and the fragment calculated apart, each neutral and as it stands. Kicks are tried until one that takes it off and one that doesn't lie within 6%. That assumes that a stronger kick never does less, which can fail where the atom runs into others or can take them with it. Where that seemed likely, a weaker kick was tried too.", "limits": "This is one site and one direction, and counts only the first flight. What leaves is taken to be neutral, and the electrons stay in their lowest state that was found. Their total spin is free to change, which a real flight may be too quick for, and would then cost more. There are no vibrations, which would spread the threshold, and no spin–orbit coupling, which would lower it for a heavy open-shell atom. It isn't the ion energy at which sputtering begins, since an ion passes on only part of its energy, and that has to be turned outwards.", "check_against_measurements": "Three thresholds in r²SCAN were checked against electron-beam damage. A threshold's largest part is the energy to free an atom, which was checked by 24 elements' cohesive energies, without zero-point or spin–orbit terms. In r²SCAN those are a mean of 0.36 eV (6%) off, and the differences between elements 0.51 eV (25%), of which 94% have the right sign. The three thresholds meet the marks that were set beforehand, and those differences miss theirs, of 20%. Neither check has a surface of this sort, so it's unchecked.", "slab": "C₉H₃₆O₆₀Si₃₂, over 145 Å². The slab was cut from a glass that the learned potential PET-MAD-S 1.6 quenched from the melt, and that r²SCAN+rVV10 relaxed to zero stress. Its lower part is held, and the cut bonds there are capped with H or OH. That potential chose which silanols to condense, and annealed the top, and r²SCAN+rVV10 then chose among several forms. SiMe₃ took the place of H in half of the silanols. This is one patch of 1.5 nm² of one glass, whose sites differ from each other and from other patches'. It has strained small rings, and hollows about 5 Å deep. Its lattice is r²SCAN+rVV10's, from our DFT code. Its free atoms were relaxed in r²SCAN in VASP, to a largest force of 0.04 eV/Å.", "threshold_in_r²SCAN": {"eV": 8.11, "between_eV": [7.896, 8.33], "found": "as the middle of those two kicks, to within 2.7%", "the_O_leaves_just_above_it_as": "OH", "ratio_to_the_frozen_removal_energy": 1.34}, "the_kicked_atoms": {"about": "In r²SCAN, before the kick. Bonds are judged by distance, up to 1.25 times the covalent radii's sum, but none is counted between a compound's cations, and only one for an H on a non-metal. Bader's charges scatter by about 0.1 e between like atoms.", "kicked_mass_Da": 17.0, "depth_of_the_O_under_the_highest_atom_Å": 4.09, "bonds_to_the_rest_Å": {"O–Si": [1.62]}, "bonds_within_the_group_Å": {"O–H": [0.97]}, "Bader_charges_e": {"the_kicked_O": -1.49, "the_whole_group": -0.8, "mean_of_the_atoms_that_hold_it": {"Si": 3.22}}, "the_slab's_gap_on_these_k_points_eV": 5.7}, "frozen_removal_energy": {"about": "The energy to take the kicked atoms far away with every atom frozen, theirs and the slab's, as single points on the r²SCAN structure. The slab and the free atoms are each neutral, and each the lowest that a few starting spins led to. The other methods start from r²SCAN's electronic states, and only rVV10 has long-range dispersion. Nothing relaxes, so it's more than a desorption energy.", "eV": {"r²SCAN": 6.06, "r²SCAN+rVV10": 6.15, "PBEsol": 6.37, "RPBE": 5.63, "HSE06": 6.01}, "the_methods": "agree that it costs energy", "spread_eV": 0.74, "spread_%_of_r²SCAN's": 12.2, "moments_in_r²SCAN_μB": {"free OH": 1, "the slab that is left": 1.0}}, "trials_in_r²SCAN": [{"kick_eV": 7.896, "outcome": "the O turned back", "after_fs": 69, "steps_calculated": 53, "highest_rise_of_the_group's_centre_Å": 2.48, "gained_by_changes_of_spin_state_eV": 0.03, "drift_of_the_total_energy_%_of_the_kick": 1.6}, {"kick_eV": 8.33, "outcome": "OH leaves", "after_fs": 595, "steps_calculated": 418, "highest_rise_of_the_group's_centre_Å": 6.25, "spare_eV": 0.22, "drift_of_the_total_energy_%_of_the_kick": -3.9}, {"kick_eV": 8.788, "outcome": "OH leaves", "after_fs": 191, "steps_calculated": 146, "highest_rise_of_the_group's_centre_Å": 6.74, "kinetic_energy_along_the_normal_eV": 0.58, "binding_that_remains_eV": 0.05, "spare_eV": 0.51, "gained_by_changes_of_spin_state_eV": 0.01, "drift_of_the_total_energy_%_of_the_kick": 0.5}], "the_slowest_flight_that_left": {"about": "In r²SCAN, after the kick of 8.33 eV. The rise, the kinetic energy and the pull are along the normal, for the centre of mass of the kicked atoms with any ligands that hung on them, less any that have broken away. Their moment is that within the PAW spheres, which hold only part of it.", "columns": ["fs", "rise_Å", "kinetic_energy_eV", "the_cell's_potential_energy_eV", "pull_back_eV_per_Å", "moment_μB"], "rows": [[5.64, 0.54, 7.24, 1.05, 3.51, 0.0], [11.57, 1.03, 5.31, 2.68, 4.0, 0.0], [19.0, 1.55, 3.32, 4.23, 3.6, 0.0], [27.68, 2.01, 1.8, 5.38, 2.98, 0.0], [42.63, 2.54, 0.67, 6.13, 1.55, 0.47], [68.13, 3.01, 0.11, 7.25, 0.76, 0.48], [200.13, 3.51, 0.02, 7.19, 0.05, 0.58], [288.63, 4.0, 7.15, -0.02, 0.64], [366.63, 4.5, 6.85, -0.08, 0.65], [428.13, 5.0, 0.07, 6.94, -0.01, 0.68], [486.63, 5.51, 0.06, 6.84, 0.69], [557.13, 6.0, 6.87, -0.01, 0.73]], "hardest_pull_eV_per_Å": 4.02, "at_a_rise_of_Å": 0.95, "as_OH_comes_clear": {"angle_from_the_normal_deg": 48, "kinetic_energy_of_its_sideways_motion_eV": 0.05, "kinetic_energy_of_its_rotation_and_vibration_eV": 0.02, "kinetic_energy_of_the_slab_eV": 0.83, "largest_move_of_an_atom_of_the_slab_Å": 3.06}}, "tests_of_the_method": {"The frozen removal energy in r²SCAN on a shifted 2×2 mesh": {"eV": 6.07, "difference_eV": 0.0, "difference_%": 0.0}}, "structure": {"about": "In Å, with atoms counted from 0.", "cell": [[12.048, 0.0, 0.0], [-0.184, 12.041, 0.0], [0.0, 0.0, 27.5]], "symbols": ["O", "Si", "Si", "Si", "O", "Si", "O", "O", "O", "O", "O", "O", "O", "O", "O", "O", "Si", "Si", "Si", "Si", "Si", "Si", "O", "Si", "O", "O", "O", "O", "O", "O", "O", "O", "O", "Si", "O", "O", "Si", "O", "O", "O", "Si", "O", "Si", "O", "Si", "Si", "Si", "Si", "O", "O", "O", "Si", "O", "O", "O", "O", "Si", "O", "O", "O", "O", "Si", "O", "O", "O", "O", "Si", "O", "Si", "O", "Si", "Si", "O", "Si", "Si", "O", "O", "O", "Si", "O", "H", "H", "O", "O", "H", "H", "H", "H", "O", "O", "H", "O", "H", "O", "H", "O", "Si", "C", "H", "H", "H", "C", "H", "H", "H", "C", "H", "H", "H", "O", "Si", "C", "H", "H", "H", "C", "H", "H", "H", "C", "H", "H", "H", "O", "Si", "C", "H", "H", "H", "C", "H", "H", "H", "C", "H", "H", "H"], "positions": [[8.161, 3.645, 3.092], [6.606, 3.958, 3.436], [6.571, 8.685, 3.449], [0.771, 0.764, 3.654], [7.192, 10.182, 3.744], [9.444, 3.98, 4.027], [5.076, 8.57, 4.086], [7.549, 7.546, 4.092], [5.941, 2.668, 4.148], [2.237, 0.405, 4.21], [6.488, 5.182, 4.481], [9.145, 0.083, 4.704], [11.695, 0.874, 4.784], [9.067, 5.368, 4.81], [3.884, 10.753, 4.875], [9.703, 2.679, 4.951], [7.654, 6.183, 4.968], [7.948, 10.878, 5.0], [10.2, 1.178, 5.301], [4.285, 9.267, 5.312], [3.005, 4.293, 5.33], [3.326, 0.06, 5.346], [8.806, 9.659, 5.647], [5.364, 2.515, 5.668], [4.468, 1.167, 5.663], [2.974, 5.887, 5.467], [2.968, 8.441, 5.835], [4.383, 3.751, 5.983], [1.806, 3.582, 6.162], [6.863, 11.426, 6.101], [7.329, 6.425, 6.535], [5.329, 9.28, 6.562], [2.308, 11.819, 6.685], [2.832, 7.022, 6.576], [6.534, 2.609, 6.806], [10.338, 1.096, 6.908], [9.202, 9.463, 7.211], [4.128, 7.025, 7.569], [10.677, 10.014, 7.491], [11.737, 3.251, 7.582], [1.306, 3.308, 7.683], [9.01, 7.953, 7.716], [7.097, 11.47, 7.705], [9.04, 3.155, 7.819], [4.963, 8.39, 7.91], [7.667, 7.07, 7.973], [10.458, 2.343, 7.952], [7.597, 2.425, 8.021], [1.396, 6.796, 7.3], [7.928, 0.845, 8.085], [8.172, 10.343, 8.1], [2.01, 0.283, 8.143], [1.971, 1.916, 8.229], [0.325, 11.809, 8.38], [6.407, 7.977, 8.496], [1.709, 4.577, 8.643], [11.401, 10.607, 8.808], [5.852, 11.258, 8.715], [3.968, 9.239, 8.856], [7.955, 6.023, 9.153], [2.766, 11.611, 9.263], [1.172, 6.119, 8.768], [7.075, 2.756, 9.524], [0.22, 9.361, 9.361], [10.735, 1.807, 9.445], [10.307, 11.247, 9.851], [3.362, 10.263, 9.955], [11.721, 6.121, 9.387], [5.955, 11.206, 10.362], [9.729, 7.042, 10.825], [10.294, 0.701, 10.534], [8.304, 6.256, 10.742], [2.268, 9.508, 10.889], [7.331, 1.849, 10.869], [1.142, 8.479, 10.366], [4.566, 10.651, 10.947], [6.239, 0.666, 10.917], [8.762, 1.087, 10.923], [11.256, 6.546, 10.914], [0.111, 7.829, 11.424], [5.891, 4.253, 2.189], [6.495, 8.504, 2.0], [0.771, 2.226, 2.933], [0.269, 11.59, 2.618], [10.634, 4.226, 3.212], [2.94, 4.14, 3.884], [1.397, 2.37, 2.221], [11.44, 11.547, 2.236], [1.944, 7.193, 9.733], [7.14, 10.203, 10.846], [7.972, 10.212, 10.352], [7.147, 7.112, 11.484], [6.997, 8.045, 11.272], [8.572, 4.865, 11.476], [7.928, 4.2, 11.769], [11.531, 5.334, 11.911], [11.861, 4.924, 13.481], [10.252, 4.533, 14.323], [9.594, 5.409, 14.312], [9.726, 3.726, 13.807], [10.402, 4.236, 15.366], [0.949, 3.457, 13.39], [0.497, 2.656, 12.798], [1.891, 3.732, 12.905], [1.186, 3.06, 14.382], [0.66, 6.353, 14.326], [0.023, 7.243, 14.346], [0.91, 6.096, 15.361], [1.589, 6.627, 13.816], [11.191, 0.742, 11.861], [11.102, 11.896, 13.278], [0.847, 11.552, 13.61], [0.961, 11.005, 14.553], [1.299, 10.943, 12.823], [1.61, 0.436, 13.692], [10.526, 0.854, 14.651], [10.505, 0.264, 15.574], [11.077, 1.775, 14.855], [9.494, 1.128, 14.411], [10.132, 10.321, 13.073], [10.539, 9.671, 12.293], [10.142, 9.751, 14.009], [9.082, 10.522, 12.832], [7.06, 2.794, 12.153], [5.643, 3.378, 12.88], [6.197, 4.641, 14.12], [6.657, 5.506, 13.634], [5.338, 5.007, 14.693], [6.917, 4.222, 14.83], [4.629, 4.153, 11.528], [5.223, 4.882, 10.966], [4.252, 3.41, 10.818], [3.766, 4.692, 11.932], [4.768, 1.953, 13.686], [3.874, 2.307, 14.211], [4.45, 1.208, 12.951], [5.407, 1.451, 14.42]], "held_atoms": [0, 1, 2, 3, 4, 5, 6, 7, 8, 9, 10, 11, 12, 13, 14, 15, 16, 17, 18, 19, 21, 22, 26, 29, 31, 32, 80, 81, 82, 83, 84, 85, 86, 87], "kicked_atoms": [91, 92], "direction_of_the_kick": [0, 0, 1], "moves_of_over_0.2_Å_by_the_end_of_the_trial_at_8.33_eV": {"O 63": [0.16, 0.21, -0.11], "O 67": [-0.16, 0.1, -0.18], "O 79": [-0.2, 0.19, -0.18], "O 91": [5.81, 4.22, 6.21], "H 92": [5.16, 3.31, 6.99], "O 93": [-0.26, -0.15, -0.16], "H 94": [-0.34, -0.04, -0.12], "O 95": [0.17, 0.17, -0.12], "Si 96": [0.62, 0.25, -0.25], "C 97": [0.87, 0.21, 0.08], "H 98": [1.11, 0.25, 0.53], "H 99": [0.6, 0.52, 0.03], "H 100": [1.01, -0.15, -0.14], "C 101": [0.71, 0.39, -0.6], "H 102": [0.69, 0.32, -0.46], "H 103": [0.44, 0.55, -0.86], "H 104": [1.08, 0.46, -0.75], "C 105": [0.77, 0.17, -0.29], "H 106": [0.79, 0.11, 0.04], "H 107": [0.96, -0.06, -0.44], "H 108": [0.66, 0.3, -0.38], "Si 110": [-0.2, 0.15, -0.01], "C 111": [-0.2, 0.36, 0.08], "H 112": [-0.09, 0.19, -0.07], "H 113": [-0.1, 0.67, -0.03], "H 114": [-0.39, 0.41, 0.32], "C 115": [-0.47, 0.11, -0.17], "H 116": [-0.76, 0.05, -0.27], "H 117": [-0.49, 0.05, 0.05], "H 118": [-0.34, 0.21, -0.42], "H 120": [0.12, -0.04, 0.29], "H 121": [-0.08, 0.23, 0.2], "O 123": [0.09, -0.23, 0.11], "Si 124": [0.66, -0.49, 0.8], "C 125": [1.18, -1.62, 1.09], "H 126": [1.73, -2.12, 1.37], "H 127": [1.56, -1.26, 1.17], "H 128": [0.55, -2.14, 0.93], "C 129": [0.99, 0.44, 1.87], "H 130": [1.16, 0.44, 2.16], "H 131": [0.61, 1.19, 1.79], "H 132": [1.37, 0.28, 2.37], "C 133": [0.17, -0.26, 0.43], "H 134": [0.5, -0.12, 0.71], "H 135": [-0.22, 0.26, 0.37], "H 136": [-0.08, -0.7, 0.11]}}, "run_times": ["r²SCAN relaxation in VASP (137 atoms): 1,265 s on 32 vCPUs (AMD EPYC).", "single point in VASP (r²SCAN), 6 runs (135 to 137 atoms): 62 to 451 s each on 32 vCPUs (AMD EPYC, Intel Xeon).", "single points of a free atom or molecule in VASP, in several spin states (r²SCAN), 3 runs (2 atoms): 50 to 81 s each on 16 vCPUs (AMD EPYC, Intel Xeon).", "a leg of a r²SCAN trajectory in VASP, 28 runs (137 atoms): 2,023 to 5,292 s each on 32 vCPUs (AMD EPYC, Intel Xeon).", "single points in VASP (r²SCAN, r²SCAN+rVV10, PBEsol, RPBE), 2 runs (135 to 137 atoms): 151 to 199 s each on 32 vCPUs (AMD EPYC).", "single points of a free atom or molecule in VASP, in several spin states (r²SCAN, r²SCAN+rVV10, PBEsol, RPBE) (2 atoms): 86 s on 16 vCPUs (AMD EPYC).", "r²SCAN single point in VASP, with Bader's charges by critic2 (137 atoms): 113 s on 32 vCPUs (AMD EPYC).", "single points in VASP (r²SCAN, HSE06), 2 runs (135 to 137 atoms): 504 to 844 s each on 32 vCPUs (AMD EPYC, Intel Xeon).", "single points of a free atom or molecule in VASP, in several spin states (r²SCAN, HSE06) (2 atoms): 85 s on 16 vCPUs (AMD EPYC)."]}